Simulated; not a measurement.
{"formula": "Rb2OsBr4Cl2", "space_group": "C2/m", "property": "electric field gradients and quadrupole couplings", "method": {"name": "r²SCAN+rVV10", "program": "dft", "known_error": "These runs use the DFT code's usual PAW data, as the ground state did."}, "notes": ["The gradients are for atoms at rest. Vzz is the tensor's principal value of largest size. A coupling is the size of eQVzz/h, for the isotope's tabulated quadrupole moment Q (Stone, IAEA, INDC(NDS)-0833, 2021).", "Spin–orbit coupling is left out, which can move the gradients at and beside Os. In our tests it moved some heavy elements' by next to nothing, and Bi's in Bi₂Se₃ by over half.", "We haven't compared a gradient at Os with measurement, so the known error doesn't cover it.", "The gradients are those of the magnetic state, whose order, uneven filling of the orbitals or slight distortion can give a site a gradient or an asymmetry that the structure's symmetry forbids. Where it makes a site's atoms differ, the largest is given. An NQR line leaves out the hyperfine field of that order, which would split it.", "The gradient at Os depends on how its open d shell is filled, which spin–orbit coupling, left out here, can change. In our tests on four salts of Fe with nearly degenerate d orbitals, the splittings were mostly 1.6 to 3 times too large.", "The remaining notes are on the crystal's structure and ground state.", "Without a U, the gap in r²SCAN+rVV10 of a compound with moments on an open d shell can be several times too narrow.", "The magnetic orders were compared without spin–orbit coupling, which is strong on Os, and can change which is lowest.", "r²SCAN+rVV10 can choose the wrong magnetic order, or give one to a crystal that really has none."], "caution": "Some of these results are doubtful; see the notes after them.", "values": {"sites": {"Rb": {"Vzz_1e21_V_per_m2": -1.18, "asymmetry": 0.83, "isotope": "87Rb", "quadrupole_coupling_size_MHz": 3.82, "highest_NQR_line_MHz": 2.12}, "Os": {"Vzz_1e21_V_per_m2": 23.0, "asymmetry": 0.22, "Vzz_axis": "at 16° to its shortest bond (to Cl)", "isotope": "189Os", "quadrupole_coupling_size_MHz": 479, "highest_NQR_line_MHz": 241}, "Br": {"Vzz_1e21_V_per_m2": 39.4, "asymmetry": 0.25, "isotope": "79Br", "quadrupole_coupling_size_MHz": 294, "highest_NQR_line_MHz": 149}, "Cl": {"Vzz_1e21_V_per_m2": 15.8, "asymmetry": 0.09, "isotope": "35Cl", "quadrupole_coupling_size_MHz": 31.1, "highest_NQR_line_MHz": 15.6}}}, "structure": {"cell": {"a": 12.26, "b": 7.265, "c": 6.121, "beta": 101.01}, "sites": [["Rb", "4i", 0.3522, 0, 0.2248], ["Os", "2a", 0, 0, 0], ["Br", "8j", 0.1049, 0.245, 0.2455], ["Cl", "4i", 0.1356, 0, 0.7874]], "relaxed_in": "r²SCAN+rVV10", "starting_structure": "a calculated one from the Alexandria database"}, "ground_state": {"method": "r²SCAN+rVV10", "program": "dft", "energy_above_hull_meV_per_atom": 31, "magnetic_order": "antiferromagnetic"}, "notes_on_the_results": {"notes": ["By Löwdin's projections in the DFT code, Os's d orbitals hold 6.45 electrons, and dxy + dx²−y² − (dxz + dyz)/2 − dz² is +0.66, with z along the axis of Vzz. These counts move charge from anions to cations, so they compare only between sites with like neighbours, and to about 0.03 electron. A positive imbalance makes Vzz more positive, but uneven p orbitals, which aren't counted, often outweigh it.", "Where the asymmetry is near 1, Vzz's sign and axis say little.", "The remaining notes are on the crystal's structure and ground state.", "By the formula's charges, its Os has four 5d electrons, and in an octahedron spin–orbit coupling usually leaves such an ion with no moment (J = 0). So the real crystal may well have no moments on Os, and no order of them. In our tests K₂OsBr₆ and Ba₂YIrO₆ kept their moments even with the coupling, though both are really non-magnetic (Warzanowski et al., doi:10.1103/PhysRevB.108.125120, 2023; and Hammerath et al., arXiv:1707.06027, 2017)."]}, "run_times": {"this_property": ["r²SCAN+rVV10 single point with electric field gradients (18 atoms, 72 k-points, spin-polarised): 50 s on 4 vCPUs (Intel Xeon).", "r²SCAN+rVV10 single point (18 atoms, 72 k-points, spin-polarised): 34 s on 16 vCPUs (Intel Xeon).", "Together these used 12 vCPU-minutes."]}}